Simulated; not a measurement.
{"formula": "Ni3Cu4Zn", "space_group": "C2/m", "property": "orbital make-up of the electronic states", "method": {"name": "r²SCAN, with Löwdin's projections of the states", "program": "our DFT code", "known_error": "In our tests on 61 crystals, our DFT code and VASP agreed within 0.05 eV on a centre and 1 point on a share nine times in ten, but another choice of orbitals often changes a share by 10 to 60% of itself, and typically moves a centre by 0.1 eV, or by 0.3 for an early metal's d and 0.7 for a metal's p."}, "notes": ["Our DFT code projects the states on free atoms' orbitals, made orthogonal by Löwdin's method, and our own script averages over energy, so counts and shares are approximate.", "A shell's centre is the mean energy of the middle 80% of its filled states, over all its element's atoms, and its marks are the means around their 10% and 90% points. Its count includes its share of the bonds, so a formally empty shell has one too.", "In our tests against measurement (in arXiv:1505.05245 and arXiv:2007.11150), r²SCAN put the d states of Zn and Cd 1.6 to 3.2 eV too high.", "Energies are from the Fermi level, and states are counted down to −12 eV, or −17 for Zn 3d. A shell may have gaps between its marks, so its centre is a mean and needn't be a level. Weight in a distant band can pull a mark far out, and the centre too.", "Densities of states are of both spins, and are converged to about 5%, except beside narrow peaks and in dips. Those at the Fermi level are averaged over about 0.1 eV, so beside a steep edge they take in its tail.", "The rest of the states lies in shells that aren't named, such as most elements' outer s, or in no orbital, as between the atoms. Most metals' empty p shells aren't projected on, so their neighbours' counts and shares take in part of that weight."], "caution": "The crystal's structure or ground state is in some doubt; see the notes after the results.", "structure": {"cell": {"a": 16.433, "b": 2.524, "c": 4.33, "beta": 94.83}, "sites": [["Ni", "2a", 0, 0, 0], ["Ni", "4i", 0.377, 0, 0.125], ["Cu", "4i", 0.1266, 0, 0.3716], ["Cu", "4i", 0.2484, 0, 0.7528], ["Zn", "2d", 0, 0.5, 0.5]], "relaxed_in": "r²SCAN", "starting_structure": "a calculated one from the Alexandria database"}, "values": {"filled_shells": {"Ni 3d": {"electrons_per_atom": 9.0, "centre_eV": -1.69, "lower_mark_eV": -3.7, "upper_mark_eV": -0.5}, "Cu 3d": {"electrons_per_atom": 9.8, "centre_eV": -3.07, "lower_mark_eV": -4.5, "upper_mark_eV": -1.6}, "Zn 3d": {"electrons_per_atom": 10.0, "centre_eV": -7.67, "lower_mark_eV": -8.1, "upper_mark_eV": -6.9}}, "states_at_the_fermi_level_per_eV_per_atom": 0.55, "mean_states_per_eV_per_atom_in_ranges_from_the_fermi_level": {"−1.5 to 0 eV": 1.48, "−0.3 to 0 eV": 0.6, "0 to 0.3 eV": 0.52, "0 to 1.5 eV": 0.36}, "shares_at_the_fermi_level_percent": {"Ni 3d": 63, "Cu 3d": 11, "the rest": 26}, "states_at_the_fermi_level_per_eV_per_atom_of_its_element": {"Ni 3d": 0.92, "Cu 3d": 0.13, "Zn 3d": 0.009}}, "ground_state": {"method": "r²SCAN", "program": "our DFT code", "energy_above_hull_meV_per_atom": 39, "magnetic_order": "antiferromagnetic", "kind_of_order_is_decided_in_this_method": false}, "notes_on_the_results": {"notes": ["Within 1.5 eV of the Fermi level the density of states, per eV and atom and averaged over about 0.1 eV, is highest (2.02) at −0.90 eV. Within 1.5 eV of the Fermi level it is lowest (0.28) at the upper end of that range.", "The remaining notes are on the crystal's structure and ground state.", "The magnetic order is undecided, since the lowest states are too close to rank with confidence. Only some starts reach its moments, and DFT often gives such a metal moments that the real one lacks, so this one's may not be real."]}, "run_times": {"this_property": ["Our DFT code, r²SCAN single point with density of states (16 atoms, 980 k-points, 6,084-point k-mesh for the density of states, spin-polarised): 4.6 min on 16 vCPUs (AMD EPYC)."]}}